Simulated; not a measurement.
{"formula": "Ba2CdUO6", "space_group": "Fm-3m", "property": "Raman spectrum", "method": {"name": "harmonic modes at Γ, from force constants, Born charges and Raman tensors by perturbation theory in r²SCAN, with Placzek's formula for a powder's areas at 532 nm and 300 K, off resonance", "program": "The DFT code, with our own scripts for the modes, their symmetries and their areas", "known_error": "In our tests on 40 insulators, half of 110 measured Raman lines were met within 1.4%, and nine in ten within 7%; none of those crystals had an imaginary mode at Γ."}, "notes": ["Strongest means of largest area. Widths aren't calculated, and a narrow line may stand taller.", "Only a few kinds of bond are examined in naming a mode's motion, so it may also stretch others.", "The vibrations are calculated without spin–orbit coupling, which can shift them with such heavy atoms.", "The remaining notes are on the crystal's structure and ground state.", "A real form can lie above another if it is made at high pressure or temperature. DFT can also misrank two forms, as r²SCAN puts rutile above anatase, and hcp Co above bcc.", "Where empty 5f levels set the gap, that in r²SCAN can be far narrower than a hybrid functional's, and we haven't tested it against measurement.", "With spin–orbit coupling a gap in r²SCAN is usually too narrow, so it needn't be nearer the real one than the gap without."], "caution": "Some of these results are doubtful; see the notes after them.", "values": {"lines_allowed_by_symmetry": 4, "strongest_line_cm-1": null, "strongest_line_percent_of_area": null, "strongest_line_efficiency_1e-9_per_cm_per_sr": null, "total_efficiency_1e-9_per_cm_per_sr": null, "lines": [{"frequency_cm-1": 70, "symmetry": "T2g", "area_percent_of_strongest": null, "kinetic_energy_and_motion": "Ba 97%"}, {"frequency_cm-1": 304, "symmetry": "T2g", "area_percent_of_strongest": null, "kinetic_energy_and_motion": "O 97%"}, {"frequency_cm-1": 408, "symmetry": "Eg", "area_percent_of_strongest": null, "kinetic_energy_and_motion": "O 100%; stretches U–O"}, {"frequency_cm-1": 765, "symmetry": "A1g", "area_percent_of_strongest": null, "kinetic_energy_and_motion": "O 100%; stretches U–O"}], "optical_modes_by_where_symmetry_allows_them": {"Raman": "A1g + Eg + 2T2g", "infrared": "4T1u", "neither Raman nor infrared": "T1g + T2u"}, "mean_electronic_permittivity": 4.34}, "structure": {"cell": {"a": 8.651}, "sites": [["Ba", "8c", 0.25, 0.25, 0.25], ["Cd", "4a", 0, 0, 0], ["U", "4b", 0.5, 0.5, 0.5], ["O", "24e", 0.2606, 0, 0]], "relaxed_in": "r²SCAN", "starting_structure": "a calculated one from the Materials Project"}, "ground_state": {"method": "r²SCAN", "program": "dft", "energy_above_hull_meV_per_atom": 20, "magnetic_order": "none"}, "notes_on_the_results": {"notes": ["By the unsettled areas, the line of largest area, at 70 cm⁻¹ and of symmetry T2g, has an efficiency of 566 × 10⁻⁹ per cm and steradian, and 53% of the area of all the lines. Together, they have 1060 × 10⁻⁹ per cm and steradian.", "No strongest line or area counts as a value, since the structure is unstable as calculated.", "With a least direct gap of only 2.03 eV in r²SCAN, the Raman strengths are rough, and in our test a gap of 1.2 eV gave ZnO the wrong strongest line. They grow fast as a gap narrows, so any error in the gap shows in them, and a laser of 2.33 eV that is near the real gap, or above it, gives other strengths, by resonance.", "A compound of uranium(VI) may be coloured, and near resonance with the laser, even where its calculated gap is wide. In our own test HSE06 gave Cs₂UO₂Cl₄, in space group C2/m, a gap of 4.2 eV, whereas that crystal starts to absorb at 2.5 eV (as quoted by Oher et al., arXiv:1912.05408).", "An imaginary frequency means that in r²SCAN the crystal would distort along that vibration. Moving the atoms along the vibration at 134i cm⁻¹ would lower the space group to I4/m, R-3 or C2/m, or further, depending on how its components are combined.", "An imaginary mode, T1g at 134i cm⁻¹, isn't Raman-active, and so isn't among the lines.", "Its harmonic spectrum, by frozen waves, has a mode of 134i cm⁻¹ at Γ, so the crystal may distort at 0 K, and all of this is for the undistorted structure.", "The remaining notes are on the crystal's structure and ground state.", "The crystal lies 20 meV per atom above another structure of this formula, one from OQMD in space group C2/m."]}, "run_times": {"this_property": ["r²SCAN DFPT Γ-point phonons, permittivity and Born charges with their ground state (10 atoms, 5×5×5 k-mesh, 6×6×6 k-mesh for the field's response in a reduced basis, 10×10×10 k-mesh for the sum of the electric susceptibility): 1.9 min on 16 vCPUs (AMD EPYC).", "r²SCAN DFPT Raman tensors and χ⁽²⁾ with their ground state (10 atoms, 4×4×4 k-mesh, 6×6×6 k-mesh for the field's response in a reduced basis): 5.5 min on 16 vCPUs (Intel Xeon).", "Together these used 2.0 vCPU-hours."]}}